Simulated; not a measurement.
{"material": "amorphous Hf₇₆La₁₆Si₈ oxynitride with 44% N", "family": "amorphous high-κ oxides", "design": {"base": "Hf", "second": "Si", "second_percent": 8, "third": "La", "third_percent": 16, "fourth": null, "fourth_percent": 0, "nitrogen": 44}, "nominal_atomic_percent": {"Hf": 29.53, "La": 6.22, "N": 26.9, "O": 34.24, "Si": 3.11}, "method": "One cell of this glass, which learned potentials quenched from the melt and DFT then relaxed. One cell's values scatter about the glass's. Springs kept the hot anions from pairing. So fast a quench leaves more disorder than a real glass has, and the composition may really crystallise or unmix. VASP then calculated the cells in r²SCAN+rVV10 at one k-point, without spin. A cell counts as relaxed if no force is over 0.15 eV/Å. A learned potential proposes how the ions follow a strain or a field, and directions in which it slides are pinned. That can leave one cell's modulus a fifth too high. The moduli are Voigt's averages, an upper bound. Neighbours are counted within 1.32 times the cation's usual distance to its three nearest anions, and their means are over the cations. The mean bond length averages each kind of bond's median. The formation energy is from the elements' crystals and molecules, whose runs had their own cutoff and k-meshes, with no correction. The electrons' responses are plain r²SCAN's. The spectrum is of independent electrons on a finer mesh, with the empty bands raised by HSE06's shift. Tauc's line is fitted where α is 30,000 to 200,000 per cm, and no gap is given where it ends well below the cells' lowest transitions. The index is at 633 nm, from ε∞ in a finite field, with that spectrum's dispersion.", "check_against_measurements": {"summary": "Against measurements on dense films and bulk glasses of oxides and oxynitrides, this method's mean error, and its root-mean-square error in a change, were: density 1% low and 5% (45 cases); Young's modulus 18% low and 21% (29 cases); index 1% high and 3% (34 cases); dielectric constant κ 3% low and 37% (76 cases); Tauc gap 13% low and 23% (31 cases, and 1 with no value). Over amorphous materials of all sorts, they were 1% high and 2% for 50 bond lengths, and 1% high and 13% for 53 coordination numbers. No formation energy or thermal conductivity was compared.", "properties": {"density": {"bar": "met", "least_change_taken_as_resolved": "12%"}, "Young's modulus": {"bar": "missed, with an error in a change of 21% (23% among films), against a bar of 11% and 64% for predicting no change", "least_change_taken_as_resolved": "26%"}, "refractive index": {"bar": "missed, with an error in a change of 4.1% among films, against a bar of 3.5% and 19% for predicting no change", "least_change_taken_as_resolved": "7%"}, "dielectric constant κ": {"bar": "missed, with an error in a change of 37% (45% among films), against a bar of 15% and 90% for predicting no change", "least_change_taken_as_resolved": "57%"}, "Tauc gap": {"bar": "missed, with an error in a change of 23%, against a bar of 9% and 39% for predicting no change", "least_change_taken_as_resolved": "26%"}, "mean bond length": {"bar": "missed, with an error in a change of 2.7% among films, against a bar of 2% and 22% for predicting no change", "least_change_taken_as_resolved": "4%"}, "mean coordination number": {"bar": "missed, with an error in a change of 13% (15% among films), against a bar of 10% and 69% for predicting no change", "least_change_taken_as_resolved": "17%"}}}, "atoms_in_the_cell": {"Hf": 29, "La": 7, "N": 27, "O": 34, "Si": 3}, "density_g_per_cm3": 8.778, "youngs_modulus_gpa": 150.702, "mean_coordination": 5.821, "mean_bond_length_angstrom": 2.205, "formation_energy_ev_per_atom": -2.769, "static_dielectric_constant": 24.038, "refractive_index": 2.385, "tauc_gap_ev": 3.422, "bulk_modulus_gpa": 129.95, "shear_modulus_gpa": 57.664, "electronic_dielectric_constant": 5.362, "hse06_gap_between_levels_at_gamma_ev": 3.657, "failures": [], "structure_from_the_learned_potential": {"cubic_cell_side_angstrom": 11.082, "positions_angstrom": {"Hf": [[7.225, 10.104, 2.24], [5.091, 4.637, 1.576], [4.958, 0.829, 1.033], [2.277, 2.883, 2.063], [7.315, 8.513, 5.245], [4.136, 5.381, 4.4], [1.837, 0.095, 3.205], [4.416, 9.957, 5.098], [10.554, 2.905, 8.015], [2.615, 8.172, 8.043], [1.788, 1.335, 6.074], [10.73, 3.456, 4.291], [9.666, 7.907, 2.77], [7.865, 2.29, 3.391], [4.434, 8.406, 2.351], [7.744, 5.384, 3.216], [1.939, 5.417, 6.632], [10.476, 0.677, 1.148], [0.119, 8.257, 10.841], [6.013, 9.789, 10.097], [9.989, 10.402, 4.898], [7.943, 6.983, 0.399], [5.073, 6.662, 9.424], [8.134, 8.484, 8.378], [8.189, 1.229, 10.174], [5.533, 2.867, 9.872], [2.355, 5.048, 9.727], [4.803, 2.006, 3.95], [1.781, 8.265, 5.11]], "La": [[2.094, 1.736, 9.98], [10.43, 10.576, 8.553], [10.22, 4.073, 0.67], [1.853, 6.318, 2.01], [6.866, 4.389, 6.36], [7.247, 0.713, 6.771], [9.964, 6.684, 6.258]], "N": [[7.573, 3.216, 10.217], [3.213, 9.08, 6.408], [5.873, 8.928, 3.756], [0.971, 4.293, 8.361], [9.281, 6.039, 1.91], [6.771, 3.737, 2.447], [6.816, 7.789, 9.826], [3.354, 6.291, 8.249], [8.732, 4.027, 4.483], [3.888, 3.756, 3.179], [2.948, 9.33, 3.553], [4.267, 8.75, 9.485], [2.427, 6.393, 4.765], [3.666, 3.526, 9.117], [4.137, 6.396, 2.545], [10.265, 1.946, 10.437], [4.496, 2.834, 0.593], [9.014, 9.496, 6.537], [1.049, 7.382, 6.971], [5.597, 9.72, 1.014], [3.689, 4.106, 6.193], [6.221, 0.882, 2.786], [1.341, 1.209, 1.355], [3.619, 0.748, 5.046], [5.953, 0.893, 10.205], [7.853, 10.357, 9.14], [8.534, 8.694, 1.265]], "O": [[0.311, 8.043, 1.732], [8.846, 5.59, 10.214], [1.785, 3.903, 0.317], [10.785, 10.236, 10.912], [6.53, 6.217, 1.47], [6.125, 9.836, 6.32], [8.507, 7.035, 4.356], [8.861, 4.301, 7.94], [4.237, 5.7, 10.89], [8.98, 1.472, 8.109], [6.468, 2.385, 5.085], [10.876, 8.304, 4.519], [0.75, 4.214, 2.692], [1.139, 6.499, 10.699], [11.045, 2.472, 6.092], [9.876, 8.097, 9.276], [10.904, 10.713, 2.968], [8.326, 0.467, 1.017], [6.461, 5.138, 8.84], [1.682, 9.182, 9.669], [0.75, 1.183, 8.046], [1.405, 2.004, 4.038], [7.51, 7.183, 6.873], [5.63, 2.64, 7.66], [3.366, 10.95, 10.869], [0.228, 4.983, 5.502], [8.51, 9.517, 3.799], [0.903, 10.711, 5.464], [8.821, 0.938, 4.862], [6.134, 5.709, 4.666], [3.159, 1.638, 7.517], [3.531, 1.112, 2.474], [2.904, 8.487, 0.828], [9.77, 2.397, 2.469]], "Si": [[3.993, 3.048, 7.513], [3.117, 9.372, 10.594], [7.963, 4.571, 9.32]]}}, "structure_relaxed_by_dft": {"cubic_cell_side_angstrom": 11.062, "positions_angstrom": {"Hf": [[7.241, 10.115, 2.22], [5.09, 4.637, 1.584], [4.927, 0.825, 1.044], [2.258, 2.878, 2.088], [7.317, 8.503, 5.233], [4.11, 5.362, 4.421], [1.857, 0.078, 3.223], [4.412, 9.912, 5.096], [10.536, 2.872, 8.058], [2.579, 8.142, 8.048], [1.782, 1.336, 6.079], [10.699, 3.42, 4.304], [9.668, 7.929, 2.765], [7.849, 2.298, 3.335], [4.471, 8.356, 2.343], [7.731, 5.419, 3.214], [1.919, 5.386, 6.642], [10.476, 0.681, 1.14], [0.041, 8.238, 10.827], [5.948, 9.796, 10.053], [9.986, 10.387, 4.869], [7.884, 7.009, 0.411], [5.059, 6.637, 9.344], [8.072, 8.471, 8.361], [8.187, 1.22, 10.126], [5.539, 2.877, 9.876], [2.337, 5.025, 9.732], [4.777, 1.987, 3.961], [1.763, 8.245, 5.121]], "La": [[2.095, 1.716, 9.963], [10.435, 10.506, 8.481], [10.21, 4.099, 0.672], [1.816, 6.333, 2.046], [6.865, 4.377, 6.338], [7.262, 0.714, 6.722], [9.923, 6.626, 6.276]], "N": [[7.591, 3.218, 10.174], [3.23, 9.015, 6.412], [5.884, 8.921, 3.75], [0.975, 4.278, 8.365], [9.259, 6.071, 1.887], [6.809, 3.772, 2.367], [6.771, 7.8, 9.815], [3.319, 6.25, 8.218], [8.699, 4.028, 4.467], [3.897, 3.742, 3.176], [2.961, 9.271, 3.559], [4.226, 8.698, 9.467], [2.388, 6.356, 4.775], [3.663, 3.504, 9.107], [4.09, 6.354, 2.555], [10.294, 1.969, 10.383], [4.478, 2.828, 0.611], [8.995, 9.499, 6.509], [1.016, 7.36, 6.968], [5.622, 9.705, 1.001], [3.686, 4.063, 6.176], [6.206, 0.88, 2.79], [1.365, 1.19, 1.358], [3.575, 0.712, 5.02], [5.957, 0.916, 10.208], [7.812, 10.363, 9.084], [8.585, 8.716, 1.21]], "O": [[0.326, 8.072, 1.728], [8.802, 5.621, 10.208], [1.774, 3.888, 0.334], [10.722, 10.23, 10.855], [6.485, 6.329, 1.582], [6.118, 9.817, 6.318], [8.514, 7.035, 4.354], [8.881, 4.325, 7.914], [4.315, 5.66, 10.842], [8.961, 1.476, 8.086], [6.46, 2.389, 5.051], [10.855, 8.307, 4.511], [0.739, 4.22, 2.715], [1.094, 6.486, 10.687], [11.025, 2.448, 6.108], [9.834, 8.087, 9.206], [10.897, 10.681, 2.936], [8.319, 0.515, 1.034], [6.466, 5.137, 8.785], [1.64, 9.152, 9.693], [0.766, 1.149, 8.029], [1.409, 2.007, 4.038], [7.46, 7.171, 6.857], [5.642, 2.626, 7.651], [3.39, 10.899, 10.852], [0.202, 4.944, 5.522], [8.498, 9.506, 3.773], [0.915, 10.679, 5.44], [8.834, 0.959, 4.805], [6.117, 5.711, 4.66], [3.174, 1.605, 7.506], [3.521, 1.116, 2.482], [2.93, 8.444, 0.856], [9.771, 2.399, 2.448]], "Si": [[4.001, 3.022, 7.509], [3.087, 9.32, 10.585], [7.963, 4.583, 9.286]]}}, "run_times": ["melt and quench on the learned potential PET-MAD-S 1.6 (with VASP's single points, to correct its pressure), 6 runs (98 to 103 atoms): 5,101 to 5,627 s each on 4 vCPUs (AMD EPYC).", "r²SCAN+rVV10 relaxation in VASP, 6 runs (98 to 103 atoms): 664 to 6,885 s each on 16 vCPUs (AMD EPYC, Intel Xeon).", "r²SCAN response to a field in VASP, 4 runs (98 to 103 atoms): 3,348 to 4,121 s each on 16 vCPUs (AMD EPYC).", "r²SCAN+rVV10 force constants in VASP, 4 runs (98 to 103 atoms): 1,152 to 1,550 s each on 16 vCPUs (AMD EPYC, Intel Xeon).", "r²SCAN+rVV10 elastic constants in VASP, 6 runs (98 to 103 atoms): 1,055 to 4,278 s each on 16 vCPUs (AMD EPYC, Intel Xeon).", "HSE06 levels in VASP, 4 runs (98 to 103 atoms): 306 to 501 s each on 16 vCPUs (AMD EPYC).", "r²SCAN optical spectrum in VASP, 4 runs (98 to 103 atoms): 855 to 1,256 s each on 16 vCPUs (AMD EPYC)."]}